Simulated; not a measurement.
{"material": "amorphous B₅₇N₁₉H₁₄Si₁₀ at 2.378 g/cm³", "family": "covalent amorphous films", "design": {"base": "B", "second": "Si", "second_percent": 10, "third": "H", "third_percent": 14, "fourth": "N", "fourth_percent": 19, "packing": 91}, "nominal_atomic_percent": {"B": 57.0, "H": 14.0, "N": 19.0, "Si": 10.0}, "method": "One cell of this glass, which learned potentials quenched from the melt and DFT then relaxed. One cell's values scatter about the glass's. Springs hindered gas molecules from forming while it was hot, and where there is Si they also hinder any O from bonding to C or H. The density is an input. So fast a quench leaves far more dangling bonds than a real film has, and the composition may really crystallise or unmix. VASP then calculated the cells in r²SCAN+rVV10 at one k-point, without spin. A cell counts as relaxed if no force is over 0.15 eV/Å. A learned potential proposes how the ions follow a strain or a field, and directions in which it slides are pinned. That can leave one cell's modulus a fifth too high. The moduli are Voigt's averages, an upper bound. Neighbours are counted within 0.4 Å of the sum of their covalent radii but not across four-membered rings, and their means are over the atoms other than hydrogen. The mean bond length averages each kind of bond's median, and leaves out bonds to hydrogen. The formation energy is from the elements' crystals and molecules, whose runs had their own cutoff and k-meshes, with no correction. The electrons' responses are plain r²SCAN's. The spectrum is of independent electrons on a finer mesh, with the empty bands raised by HSE06's shift. The index is at 633 nm, from ε∞ in a finite field, with that spectrum's dispersion. A defect's absorption can pull a cell's index below √ε∞.", "check_against_measurements": {"summary": "Against measurements on deposited films, at their measured densities, this method's mean error, and its root-mean-square error in a change, were: Young's modulus 15% high and 31% (9 cases, and 4 with no value); index 31% high and 76% (10 cases, and 7 with no value); dielectric constant κ 4% low and 23% (13 cases, and 1 with no value). Over amorphous materials of all sorts, they were 1% high and 2% for 50 bond lengths, and 1% high and 13% for 53 coordination numbers. The index did no better than predicting no change. No formation energy or thermal conductivity was compared.", "properties": {"Young's modulus": {"bar": "missed, with an error in a change of 31%, against a bar of 22% and 143% for predicting no change", "least_change_taken_as_resolved": "37%"}, "dielectric constant κ": {"bar": "missed, with an error in a change of 23%, against a bar of 15% and 40% for predicting no change", "least_change_taken_as_resolved": "27%"}, "mean bond length": {"bar": "missed, with an error in a change of 2.7% among films, against a bar of 2% and 22% for predicting no change", "least_change_taken_as_resolved": "4%"}, "mean coordination number": {"bar": "missed, with an error in a change of 13% (15% among films), against a bar of 10% and 69% for predicting no change", "least_change_taken_as_resolved": "17%"}}, "failed": {"refractive index": "an error in a change of 76%, against a bar of 3.5% and 18% for predicting no change"}}, "atoms_in_the_cell": {"B": 64, "H": 15, "N": 21, "Si": 11}, "density_g_per_cm3": 2.378, "youngs_modulus_gpa": 243.32, "mean_coordination": 4.708, "mean_bond_length_angstrom": 1.745, "formation_energy_ev_per_atom": -0.209, "pressure_gpa": 2.745, "bulk_modulus_gpa": 150.038, "shear_modulus_gpa": 98.934, "electronic_dielectric_constant": 7.933, "hse06_gap_between_levels_at_gamma_ev": 1.233, "failures": [], "structure_from_the_learned_potential": {"cubic_cell_side_angstrom": 9.708, "positions_angstrom": {"B": [[5.769, 5.528, 3.548], [2.962, 4.086, 5.286], [2.058, 7.946, 7.775], [4.59, 8.305, 1.236], [8.354, 3.35, 7.46], [8.68, 8.551, 8.655], [7.044, 3.778, 8.918], [6.828, 2.418, 4.189], [0.002, 7.306, 8.994], [6.982, 0.812, 5.025], [5.314, 0.288, 5.333], [9.497, 1.977, 8.19], [8.572, 8.308, 1.032], [3.211, 1.548, 7.479], [6.224, 6.765, 4.677], [9.136, 0.405, 7.691], [5.243, 5.034, 8.208], [6.162, 9.201, 3.952], [7.911, 5.07, 8.02], [4.136, 2.38, 3.077], [8.006, 0.03, 6.325], [0.989, 4.555, 8.562], [9.438, 4.869, 7.33], [4.989, 9.395, 6.824], [7.207, 8.336, 7.34], [9.534, 8.605, 7.032], [7.846, 2.261, 9.046], [7.398, 5.503, 4.607], [1.392, 3.246, 5.767], [5.827, 2.517, 2.695], [7.597, 0.042, 8.114], [0.105, 7.293, 2.709], [0.118, 4.178, 0.303], [2.247, 0.712, 4.42], [4.87, 9.38, 2.515], [1.464, 3.977, 2.802], [4.793, 1.283, 1.944], [9.369, 5.654, 8.895], [4.392, 9.208, 4.108], [1.264, 2.827, 8.719], [7.967, 5.068, 9.643], [8.24, 3.551, 0.721], [5.196, 6.794, 6.272], [1.249, 8.926, 1.632], [4.065, 1.52, 4.717], [0.472, 3.383, 4.206], [2.768, 4.877, 3.448], [5.255, 7.53, 8.672], [3.497, 6.897, 5.793], [5.709, 2.006, 5.472], [2.374, 5.654, 6.05], [0.527, 3.374, 7.268], [4.585, 6.415, 4.576], [5.248, 3.104, 4.19], [1.531, 4.682, 4.644], [3.174, 3.619, 2.335], [4.352, 4.581, 4.234], [4.036, 5.242, 5.84], [3.495, 7.805, 4.376], [2.651, 1.906, 5.819], [3.608, 0.761, 3.207], [9.448, 2.401, 0.181], [2.158, 7.301, 0.632], [1.006, 1.801, 4.958]], "H": [[9.51, 5.538, 6.363], [7.317, 5.907, 7.444], [6.073, 3.299, 1.868], [3.238, 7.962, 7.665], [1.905, 5.58, 7.096], [2.21, 9.625, 1.572], [0.81, 4.423, 1.659], [5.985, 4.745, 6.336], [7.819, 2.979, 6.479], [7.467, 8.775, 0.977], [0.07, 1.186, 5.348], [5.714, 2.433, 6.571], [1.177, 5.766, 5.173], [7.386, 4.84, 5.6], [2.039, 5.074, 8.69]], "N": [[0.206, 7.667, 4.101], [1.215, 8.273, 6.659], [3.59, 7.086, 1.272], [5.498, 3.735, 8.779], [2.741, 2.419, 8.579], [1.527, 7.591, 9.106], [6.831, 7.945, 4.125], [8.105, 4.097, 2.119], [5.043, 6.158, 9.054], [1.413, 7.423, 1.951], [4.558, 1.539, 0.555], [5.156, 8.564, 9.661], [9.649, 9.288, 1.407], [5.663, 7.949, 7.265], [6.944, 1.046, 8.945], [4.326, 0.545, 7.752], [8.623, 7.059, 1.949], [3.668, 4.193, 1.016], [8.273, 8.137, 6.277], [5.238, 5.297, 6.773], [5.878, 5.794, 2.108]], "Si": [[8.3, 7.305, 4.73], [2.811, 6.799, 2.905], [9.296, 1.227, 1.751], [7.097, 0.938, 2.808], [5.332, 0.545, 9.183], [4.608, 5.641, 0.953], [4.09, 3.003, 9.558], [1.648, 8.452, 4.964], [8.232, 3.791, 3.817], [1.449, 1.945, 2.92], [7.578, 5.699, 1.662]]}}, "structure_relaxed_by_dft": {"cubic_cell_side_angstrom": 9.708, "positions_angstrom": {"B": [[5.772, 5.509, 3.582], [2.954, 3.946, 5.496], [2.061, 7.966, 7.716], [4.653, 8.323, 1.256], [8.317, 3.374, 7.415], [8.822, 8.635, 8.447], [7.008, 3.761, 8.888], [6.858, 2.439, 4.178], [0.064, 7.32, 8.927], [6.996, 0.827, 5.024], [5.347, 0.318, 5.345], [9.485, 2.018, 8.168], [8.408, 8.249, 1.419], [3.209, 1.559, 7.452], [6.253, 6.739, 4.722], [9.125, 0.476, 7.607], [5.234, 5.042, 8.234], [6.222, 9.18, 4.037], [7.884, 5.092, 7.986], [4.157, 2.381, 3.081], [7.999, 0.147, 6.323], [0.99, 4.575, 8.522], [9.404, 4.881, 7.275], [4.994, 9.394, 6.812], [7.143, 8.409, 7.282], [9.601, 8.809, 6.848], [7.808, 2.267, 9.009], [7.399, 5.446, 4.621], [1.371, 3.192, 5.786], [5.828, 2.569, 2.683], [7.585, 0.053, 8.116], [0.141, 7.208, 2.765], [9.654, 4.169, 0.093], [2.215, 0.683, 4.152], [5.002, 9.362, 2.551], [1.474, 4.074, 2.909], [4.823, 1.3, 1.954], [9.342, 5.687, 8.83], [4.47, 9.17, 4.143], [1.276, 2.842, 8.677], [7.959, 5.073, 9.626], [8.206, 3.555, 0.715], [5.213, 6.757, 6.277], [1.158, 8.883, 1.559], [4.126, 1.594, 4.727], [0.446, 3.382, 4.287], [2.834, 4.92, 3.438], [5.236, 7.535, 8.677], [3.52, 6.806, 5.799], [5.727, 2.036, 5.47], [2.394, 5.57, 6.056], [0.497, 3.391, 7.24], [4.63, 6.378, 4.592], [5.27, 3.135, 4.183], [1.613, 4.61, 4.663], [3.179, 3.624, 2.361], [4.352, 4.612, 4.279], [4.058, 5.12, 5.925], [3.554, 7.781, 4.435], [2.724, 1.991, 5.806], [3.708, 0.726, 3.246], [9.4, 2.39, 0.155], [2.195, 7.318, 0.617], [1.069, 1.744, 4.94]], "H": [[9.507, 5.546, 6.295], [7.283, 5.945, 7.444], [6.104, 3.31, 1.818], [3.231, 7.796, 7.563], [1.808, 5.732, 7.044], [2.079, 9.598, 1.314], [0.847, 4.648, 2.037], [6.045, 4.729, 6.388], [7.816, 2.998, 6.415], [7.354, 8.562, 0.978], [0.166, 1.106, 5.348], [5.764, 2.461, 6.576], [1.226, 5.699, 5.149], [7.341, 4.775, 5.609], [2.031, 5.116, 8.686]], "N": [[0.242, 7.6, 4.142], [1.271, 8.388, 6.586], [3.595, 7.156, 1.283], [5.479, 3.744, 8.795], [2.732, 2.412, 8.578], [1.553, 7.625, 9.092], [6.919, 7.937, 4.23], [8.166, 4.091, 2.13], [4.998, 6.164, 9.063], [1.392, 7.418, 1.947], [4.527, 1.527, 0.567], [5.161, 8.571, 9.654], [9.51, 9.223, 1.449], [5.656, 7.935, 7.249], [6.933, 1.034, 8.974], [4.307, 0.536, 7.74], [8.606, 6.989, 2.068], [3.639, 4.198, 1.021], [8.325, 8.083, 6.406], [5.273, 5.269, 6.802], [5.862, 5.794, 2.116]], "Si": [[8.35, 7.203, 4.824], [2.82, 6.834, 2.913], [9.174, 1.214, 1.698], [6.994, 0.936, 2.752], [5.302, 0.552, 9.174], [4.58, 5.645, 0.971], [4.068, 2.998, 9.566], [1.708, 8.472, 4.871], [8.254, 3.796, 3.851], [1.248, 2.064, 2.911], [7.539, 5.644, 1.673]]}}, "run_times": ["melt and quenches on learned NEPs in LAMMPS, and an anneal on PET-MAD-S 1.6, 6 runs (109 to 111 atoms): 4,465 to 6,842 s each on 4 vCPUs (AMD EPYC, Intel Xeon).", "r²SCAN+rVV10 relaxation in VASP, 6 runs (109 to 111 atoms): 336 to 1,196 s each on 16 vCPUs (AMD EPYC).", "r²SCAN response to a field in VASP, 4 runs (109 to 111 atoms): 1,024 to 1,677 s each on 16 vCPUs (AMD EPYC).", "r²SCAN+rVV10 force constants in VASP, 3 runs (109 to 111 atoms): 545 to 645 s each on 16 vCPUs (AMD EPYC).", "r²SCAN+rVV10 elastic constants in VASP, 6 runs (109 to 111 atoms): 457 to 1,169 s each on 16 vCPUs (AMD EPYC, Intel Xeon).", "HSE06 levels in VASP, 4 runs (109 to 111 atoms): 38 to 65 s each on 16 vCPUs (AMD EPYC, Intel Xeon).", "r²SCAN optical spectrum in VASP, 4 runs (109 to 111 atoms): 155 to 339 s each on 16 vCPUs (AMD EPYC, Intel Xeon).", "r²SCAN+rVV10 force constants in VASP, with no result: 330 s on 16 vCPUs (AMD EPYC)."]}